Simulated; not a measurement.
{"formula": "AgCuCdGeSe4", "space_group": "I-4", "property": "dielectric response", "method": {"name": "r²SCAN perturbation theory for the field, and r²SCAN+rVV10 finite displacements for the vibrations, at 0 K", "program": "dft", "known_error": "In our tests against measurements, in r²SCAN, electronic permittivities were typically 5% off (81 crystals)."}, "notes": ["The remaining notes are on the crystal's structure and ground state.", "r²SCAN+rVV10 puts Cu's and Ag's filled d levels too high, so such a compound's gap is typically 0.6 to 1.1 eV too narrow, and can close."], "caution": "Some of these results are doubtful; see the notes after them.", "structure": {"cell": {"a": 5.861, "c": 11.313}, "sites": [["Ag", "2a", 0, 0, 0], ["Cu", "2b", 0, 0, 0.5], ["Cd", "2c", 0, 0.5, 0.25], ["Ge", "2d", 0, 0.5, 0.75], ["Se", "8g", 0.2133, 0.2544, 0.6222]], "relaxed_in": "r²SCAN+rVV10", "starting_structure": "a calculated one from the Open Quantum Materials Database"}, "values": {"static_permittivity": null, "electronic_permittivity": null, "ionic_permittivity": null, "refractive_index": null, "principal_refractive_indices": null, "birefringence": null, "reflectance_below_the_gap": null, "electronic_polarisability_Å3_per_formula_unit": null, "static_permittivity_tensor": null, "electronic_permittivity_tensor": null, "born_charges_e": null, "infrared_active_frequencies_cm-1": null, "permittivity_that_each_adds": null, "other_optical_frequencies_cm-1": null, "highest_polar_longitudinal_frequency_cm-1": null}, "ground_state": {"method": "r²SCAN+rVV10", "program": "dft", "energy_above_hull_meV_per_atom": 13, "magnetic_order": "none"}, "notes_on_the_results": {"notes": ["The numbers that follow are only as calculated, and are too unsure to count as results. In r²SCAN+rVV10 the least direct gap is only 0.13 eV, which is too small for us to rely on the response to a field. The response to a field didn't converge with the k-points. The DFT code puts the error of ε∞ at 11.", "Electronic permittivity ε∞, with the ions held: 10.81 in the plane of a and b and 11.57 along c, with a mean of 11.06. Well below the gap and above the vibrations, the mean gives a refractive index of 3.326, and the birefringence is 0.115, with the higher index for a field along c.", "Born charges in e, as means over directions: Ag +1.22, Cu +1.04, Cd +2.45 (principal values +1.78, +2.79 and +2.79), Ge +2.69, Se −1.85 (principal values −2.80, −1.62 and −1.13).", "Static permittivity, with the ions free and the cell held: 14.2 in the plane of a and b and 13.5 along c, with a mean of 14.0. Of the 2.91 that the ions add to the mean permittivity, 0.59 comes from the vibration at 136 cm⁻¹ (kinetic energy 30% Cd, 22% Se, 19% Cu, 19% Ag and 10% Ge), 0.54 from that at 251 cm⁻¹ (57% Ge and 43% Se) and 0.52 from that at 168 cm⁻¹ (67% Se, 15% Ag and 15% Cd). The lowest vibration that adds 0.1 or more is at 76 cm⁻¹ (31% Se, 30% Cu, 19% Ag and 15% Ge), and adds 0.23. The polar vibrations' mean frequency, weighted by what each adds and taken over inverse squares, is 143 cm⁻¹. That leaves out those under 65 cm⁻¹, which together add only 0.07.", "Optical vibrations at Γ, without the longitudinal shift, in cm⁻¹: 29* (×2), 43*, 65*, 76* (×2), 134*, 136* (×2), 163, 168* (×2), 174, 183*, 190* (×2), 196, 208*, 251* (×2), 266*. Those marked * are infrared-active. The lowest optical vibration's kinetic energy is 32% Se, 30% Cd and 29% Ag, and the highest one's 61% Ge and 38% Se. With the field that a long polar wave brings, the highest frequency in any direction is 274 cm⁻¹."]}, "run_times": {"this_property": ["r²SCAN+rVV10 finite-difference Γ-point phonons with their ground state (8 atoms, 200 k-points): 3.6 min on 16 vCPUs (AMD EPYC).", "r²SCAN DFPT permittivity and Born charges with their ground state (8 atoms, 200 k-points, 800-point k-mesh for the field's response in a reduced basis): 4.8 min on 16 vCPUs (AMD EPYC).", "r²SCAN DFPT permittivity and Born charges with their ground state (8 atoms, 800 k-points, 2,560-point k-mesh for the field's response in a reduced basis): 19 min on 32 vCPUs (AMD EPYC).", "Together these used 12 vCPU-hours."]}}